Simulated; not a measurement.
{"formula": "CdSnSbP", "space_group": "Cc", "property": "phonon spectrum", "method": {"name": "harmonic phonons by finite displacements in r²SCAN+rVV10", "program": "The DFT code for the forces and phonopy 4.13 for the dynamical matrices, with our own scripts for the force constants, their interpolation and the sums", "known_error": "In our tests of r²SCAN on insulators without moments, the highest optical frequency at Γ, without any longitudinal shift, was typically 1.3% from the measured one (91 crystals) and the entropy at 298 K 1.2% (62), with nine in ten within about 6 and 4%, but one soft polar mode was 30% too low. Those tests had phonopy's usual interpolation, and not this one, which hasn't been tested against measurement. It's least sure for the softest sound waves, which it can make too stiff or too soft, and so for the displacements, above all in layers, chains or molecules."}, "notes": ["The force constants are from frozen waves at 6 distinct wavevectors, on a superlattice that is at least 12 Å across.", "The band gap in r²SCAN+rVV10 is too small for Born charges, so the LO–TO splitting is left out near Γ, and the top of each band of modes may be too low. So may the highest frequency, and any gap between the bands may be too wide or not be real.", "The sums over the modes are given whether or not the crystal survives to each temperature, and leave out anharmonicity and thermal expansion.", "An instability between the calculated wavevectors could be missed, as could a weak one to a uniform strain.", "The Debye temperature is that of a Debye spectrum with the same mean frequency, and can lie far from the usual one, which rests on the sound waves.", "Wavevectors q are in the reciprocal axes of the conventional cell. After ≡ comes the shortest equivalent one.", "The values leave out spin–orbit coupling."], "caution": "Some of these results are doubtful; see the notes after them.", "structure": {"cell": {"a": 8.801, "b": 8.81, "c": 7.432, "beta": 125.24}, "sites": [["Cd", "4a", 0, 0.1485, 0], ["Sn", "4a", 0.0355, 0.3877, 0.5012], ["Sb", "4a", 0.1457, 0.121, 0.7504], ["P", "4a", 0.1446, 0.3806, 0.251]], "relaxed_in": "r²SCAN+rVV10", "starting_structure": "a calculated one from the Open Quantum Materials Database"}, "values": {"has_imaginary_modes": false, "highest_frequency_cm-1": 325, "optical_frequencies_at_gamma_cm-1": [42, 42, 64, 64, 74, 74, 128, 130, 152, 156, 160, 165, 170, 184, 188, 275, 285, 289, 312, 314, 323], "frequencies_at_zone_boundary_cm-1": {"q = (1, 0, 0) ≡ (0, 1, 0)": [35, 37, 40, 40, 46, 48, 66, 71, 116, 116, 131, 140, 154, 154, 171, 179, 186, 188, 274, 286, 304, 308, 314, 324], "q = (1, 0, 1/2)": [36, 36, 40, 40, 47, 47, 69, 69, 116, 116, 136, 136, 155, 155, 174, 174, 186, 186, 282, 282, 303, 303, 320, 320], "q = (0, 0, 1/2)": [37, 37, 43, 43, 49, 49, 56, 56, 101, 101, 141, 141, 157, 157, 178, 178, 187, 187, 285, 285, 302, 302, 323, 323], "q = (1/2, 1/2, 1/2)": [39, 42, 50, 56, 58, 62, 69, 75, 100, 106, 122, 133, 149, 153, 171, 175, 186, 188, 277, 287, 302, 311, 322, 324], "q = (1/2, 1/2, 0)": [40, 44, 49, 52, 58, 60, 75, 76, 98, 103, 121, 135, 152, 157, 169, 177, 183, 187, 280, 286, 301, 312, 318, 325]}, "dispersion_cm-1": {"(ζ, 0, 0)": {"ζ = 0": [0, 0, 0, 42, 42, 64, 64, 74, 74, 128, 130, 152, 156, 160, 165, 170, 184, 188, 275, 285, 289, 312, 314, 323], "ζ = 1/4*": [21, 22, 41, 46, 47, 59, 60, 74, 74, 127, 130, 146, 155, 158, 170, 171, 184, 187, 279, 284, 293, 312, 315, 323], "ζ = 1/2*": [34, 34, 43, 47, 50, 61, 71, 72, 88, 122, 127, 138, 154, 156, 172, 176, 185, 186, 281, 284, 300, 311, 316, 324], "ζ = 3/4*": [36, 38, 43, 48, 49, 54, 61, 70, 116, 118, 123, 139, 154, 154, 171, 179, 185, 188, 276, 286, 303, 309, 315, 324], "ζ = 1": [35, 37, 40, 40, 46, 48, 66, 71, 116, 116, 131, 140, 154, 154, 171, 179, 186, 188, 274, 286, 304, 308, 314, 324]}, "(0, ζ, 0)": {"ζ = 0": [0, 0, 0, 42, 42, 64, 64, 74, 74, 128, 130, 152, 156, 160, 165, 170, 184, 188, 275, 285, 289, 312, 314, 323], "ζ = 1/4*": [17, 20, 36, 41, 48, 58, 68, 71, 77, 126, 128, 152, 155, 157, 166, 171, 184, 188, 275, 286, 292, 312, 315, 323], "ζ = 1/2*": [31, 38, 40, 47, 52, 65, 66, 74, 76, 123, 127, 148, 153, 155, 167, 174, 184, 188, 275, 287, 297, 312, 316, 324], "ζ = 3/4*": [37, 40, 41, 46, 49, 52, 61, 75, 97, 124, 130, 142, 154, 154, 169, 178, 185, 188, 274, 287, 301, 310, 315, 324], "ζ = 1": [35, 37, 40, 40, 46, 48, 66, 71, 116, 116, 131, 140, 154, 154, 171, 179, 186, 188, 274, 286, 304, 308, 314, 324]}, "(0, 0, ζ)": {"ζ = 0": [0, 0, 0, 42, 42, 64, 64, 74, 74, 128, 130, 152, 156, 160, 165, 170, 184, 188, 275, 285, 289, 312, 314, 323], "ζ = 1/8*": [15, 15, 26, 42, 43, 62, 62, 71, 71, 130, 132, 149, 156, 157, 167, 173, 184, 188, 276, 286, 291, 311, 316, 323], "ζ = 1/4*": [28, 28, 41, 41, 50, 57, 58, 65, 67, 131, 137, 141, 156, 157, 170, 177, 185, 188, 279, 287, 294, 309, 318, 323], "ζ = 3/8*": [36, 37, 40, 41, 50, 52, 57, 59, 80, 119, 140, 140, 157, 157, 174, 178, 186, 188, 282, 287, 298, 306, 321, 323], "ζ = 1/2": [37, 37, 43, 43, 49, 49, 56, 56, 101, 101, 141, 141, 157, 157, 178, 178, 187, 187, 285, 285, 302, 302, 323, 323]}}, "density_of_states": {"bin_width_cm-1": 20, "percent_of_modes": [0, 7, 17, 10, 2, 4, 9, 10, 8, 8, 0, 0, 0, 3, 7, 10, 5]}, "mean_frequency_cm-1": 156, "mean_frequency_by_element_cm-1": {"Cd": 97, "Sn": 129, "Sb": 121, "P": 275}, "debye_temperature_of_the_mean_frequency_K": 298, "widest_gap_cm-1": 86, "branch_groups": [{"branches": 18, "range_cm-1": [0, 188], "kinetic_energy_percent": {"Sb": 33, "Cd": 32, "Sn": 31}}, {"branches": 6, "range_cm-1": [274, 325], "kinetic_energy_percent": {"P": 88}}], "zero_point_energy_meV_per_atom": 28.9, "vibrational_free_energy_meV_per_atom": {"50 K": 28, "100 K": 21, "200 K": -3, "298 K": -38, "600 K": -189, "1000 K": -448}, "vibrational_entropy_J_per_K_mol_atoms": {"50 K": 7.1, "100 K": 16.2, "200 K": 29.7, "298 K": 38.8, "600 K": 55.7, "1000 K": 68.3}, "isochoric_heat_capacity_J_per_K_mol_atoms": {"50 K": 9.8, "100 K": 16.6, "200 K": 21.9, "298 K": 23.4, "600 K": 24.5, "1000 K": 24.8}, "isochoric_specific_heat_at_298_K_J_per_g_K": 0.244, "mean_on_site_force_constant_N_per_m": {"Cd": 86, "Sn": 156, "Sb": 130, "P": 149}, "rms_displacement_along_one_axis_at_298_K_Å": {"Cd": 0.135, "Sn": 0.108, "Sb": 0.113, "P": 0.108}, "rms_displacement_along_one_axis_at_0_K_Å": {"Cd": 0.047, "Sn": 0.04, "Sb": 0.041, "P": 0.051}, "rms_displacement_by_axis_at_298_K_Å": {"Cd": {"a": 0.134, "b": 0.134, "c": 0.138}, "Sn": {"a": 0.11, "b": 0.11, "c": 0.105}, "Sb": {"a": 0.11, "b": 0.109, "c": 0.121}, "P": {"a": 0.109, "b": 0.109, "c": 0.104}}}, "ground_state": {"method": "r²SCAN+rVV10", "program": "dft", "energy_above_hull_meV_per_atom": 20, "magnetic_order": "none"}, "notes_on_the_results": {"notes": ["For the interpolation, each force constant is shared among its pair's periodic images, with weights that fall as the seventh power of their distance, and the shares are then adjusted to meet Born and Huang's conditions of rotational invariance and zero stress. That leaves the modes at the superlattice's own wavevectors as they were calculated.", "With so small a gap the electrons are smeared by 0.15 eV, as a metal's are, which can put some of them across it.", "The zone's boundary is listed only where a wave doubles the cell. The softest mode there has 52% of its kinetic energy on Cd and 36% on Sb. Cd moves furthest.", "The dispersion's lines are in the reciprocal axes of the conventional cell, and run from Γ up to the wave that doubles the primitive cell. A point with * is interpolated, which is least sure for the lowest branches, and can make a real mode imaginary, or an imaginary one real. Without the LO–TO splitting, its longitudinal modes may be too low at ζ = 0, and any interpolated point is less sure.", "The remaining notes are on the crystal's structure and ground state.", "In r²SCAN+rVV10, a gap as narrow as this crystal's is often half the real one, or less."]}, "run_times": {"this_property": ["r²SCAN+rVV10 single point, 111 runs: from 22 s (8 atoms, 480 k-points) to 76 s (16 atoms, 240 k-points) on 16 vCPUs (AMD EPYC), summing to 96 min.", "phonopy, phonon spectrum and thermal properties from given force constants (8 atoms): 2 s on 4 vCPUs (AMD EPYC).", "phonopy, phonon spectrum and thermal properties from given force constants (8 atoms): 1 s on 1 vCPU (Intel Xeon).", "phonopy, phonon density of states from given force constants (8 atoms): 1 s on 1 vCPU (Intel Xeon).", "phonopy, phonon dispersion from given force constants (8 atoms): 1 s on 1 vCPU (Intel Xeon).", "Together these used 26 vCPU-hours."]}}